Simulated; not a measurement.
{"formula": "NdCoGe", "space_group": "P4/nmm", "property": "a calculation that gave no result", "of": {"calculation": "the Boltzmann equation for a magnet"}, "method": {"name": "An attempt at harmonic phonons and their coupling to each spin's electrons by linear response in PBEsol, without spin–orbit coupling, and then at the Boltzmann equation", "program": "our DFT code"}, "notes": ["The remaining notes are on the crystal's structure and ground state.", "Nd is calculated as trivalent, with its 4f electrons held in the core, so their moment and levels are left out. Its PAW file is pslibrary's, regenerated with an added f projector that was set by agreement with VASP.", "r²SCAN puts the magnetic metals Cr, Fe and Co too low in energy beside many of their compounds, so one that has been made can seem unstable, most of all where that element is among its competing phases.", "r²SCAN can give a metal moments that are too large, or that the real one lacks, and can choose the wrong order."], "caution": "The crystal's structure or ground state is in some doubt; see the notes after the results.", "structure": {"origin_choice": 2, "cell": {"a": 4.279, "c": 6.599}, "sites": [["Nd", "2c", 0.25, 0.25, 0.3052], ["Co", "2a", 0.75, 0.25, 0], ["Ge", "2c", 0.25, 0.25, 0.8089]], "relaxed_in": "r²SCAN", "starting_structure": "a measured one from the Crystallography Open Database"}, "ground_state": {"method": "r²SCAN", "program": "our DFT code", "energy_above_hull_meV_per_atom": 26, "magnetic_order_without_4f_moments": "antiferromagnetic"}, "notes_on_the_results": {"notes": ["It was stopped before it finished.", "The remaining notes are on the crystal's structure and ground state.", "Learned potentials relaxed some other structures of this formula and put them higher, and DFT didn't calculate them, so one may still be lower.", "In its magnetic order, a distortion shifts atoms by up to 0.04 Å, which is averaged out in the structure that is given."]}, "run_times": {"this_calculation": ["Our DFT code, PBEsol single point (24 atoms, 25 k-points, spin-polarised): 65 s on 4 vCPUs (Intel Xeon).", "Our DFT code, PBEsol single point (24 atoms, 240 k-points, spin-polarised): 92 s on 16 vCPUs (Intel Xeon).", "Our DFT code, PBEsol relaxation (24 atoms, 108 k-points, spin-polarised, 8 steps): 5.4 min on 16 vCPUs (Intel Xeon).", "Our DFT code, PBEsol DFPT electron–phonon coupling with its ground state and Boltzmann resistivity, unfinished (24 atoms, 81 k-points, 3-point q-mesh, spin-polarised): 20 h on 60 vCPUs (Intel Xeon).", "Together these used 1202 vCPU-hours."]}}